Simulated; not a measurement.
{"formula": "In", "space_group": "Fddd", "property": "orbital make-up of the electronic states", "method": {"name": "r²SCAN, with Löwdin's projections of the states", "program": "our DFT code", "known_error": "In our tests on 61 crystals, our DFT code and VASP agreed within 0.05 eV on a centre and 1 point on a share nine times in ten, but another choice of orbitals often changes a share by 10 to 60% of itself, and typically moves a centre by 0.1 eV, or by 0.3 for an early metal's d and 0.7 for a metal's p."}, "notes": ["Our DFT code projects the states on free atoms' orbitals, made orthogonal by Löwdin's method, and our own script averages over energy, so counts and shares are approximate.", "A shell's centre is the mean energy of the middle 80% of its filled states, over all its element's atoms, and its marks are the means around their 10% and 90% points. Its count includes its share of the bonds, so a formally empty shell has one too.", "Energies are from the Fermi level, and states are counted down to −17 eV. A shell may have gaps between its marks, so its centre is a mean and needn't be a level. Weight in a distant band can pull a mark far out, and the centre too.", "Densities of states are of both spins, and are converged to about 5%, except beside narrow peaks and in dips. Those at the Fermi level are averaged over about 0.1 eV, so beside a steep edge they take in its tail.", "The rest of the states lies in shells that aren't named, such as most elements' outer s, or in no orbital, as between the atoms.", "These states are calculated without spin–orbit coupling, which would split In 5p."], "structure": {"origin_choice": 2, "cell": {"a": 3.219, "b": 5.804, "c": 11.287}, "sites": [["In", "8a", 0.125, 0.125, 0.125]], "relaxed_in": "r²SCAN", "starting_structure": "a calculated one from the Alexandria database"}, "values": {"filled_shells": {"In 5s": {"electrons_per_atom": 1.3, "centre_eV": -4.52, "lower_mark_eV": -8.3, "upper_mark_eV": -1.0}, "In 5p": {"electrons_per_atom": 1.7, "centre_eV": -3.52, "lower_mark_eV": -7.8, "upper_mark_eV": -0.5}}, "states_at_the_fermi_level_per_eV_per_atom": 0.41, "mean_states_per_eV_per_atom_in_ranges_from_the_fermi_level": {"−1.5 to 0 eV": 0.45, "−0.3 to 0 eV": 0.45, "0 to 0.3 eV": 0.4, "0 to 1.5 eV": 0.44}, "shares_at_the_fermi_level_percent": {"In 5p": 68, "In 5s": 30, "the rest": 2}, "states_at_the_fermi_level_per_eV_per_atom_of_its_element": {"In 5s": 0.12, "In 5p": 0.28}}, "ground_state": {"method": "r²SCAN", "program": "our DFT code", "energy_above_hull_meV_per_atom": 0, "magnetic_order": "none"}, "notes_on_the_results": {"notes": ["Within 1.5 eV of the Fermi level the density of states, per eV and atom and averaged over about 0.1 eV, is highest (0.51) at −0.45 eV. Within 1.5 eV of the Fermi level it is lowest (0.40) at +0.25 eV."]}, "run_times": {"this_property": ["Our DFT code, r²SCAN single point with density of states (2 atoms, 13×13×13 k-mesh, 24×24×24 k-mesh for the density of states): 33 s on 4 vCPUs (AMD EPYC)."]}}